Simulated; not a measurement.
{"formula": "NaLiB2N2H10", "space_group": "P-1", "property": "point defect", "of": {"defect": "C on N's site", "site": ["N", "2i", 0.4883, 0.2214, 0.1163]}, "method": {"name": "r²SCAN supercell at one k-point, searched from several starting structures in PBEsol, relaxed in VASP, given its energies by single points in our DFT code, corrected for its size, and set against HSE06's band edges", "program": "VASP 6.6.1 for the supercells' structures, with our DFT code for their energies, our DFT code for the band edges and the permittivity, and pydefect 0.10.1 for the correction", "known_error": "Twenty-four acceptors' levels were 0.26 eV from measured ones on average, and mostly too deep; formation energies were 0.5 eV off for Schottky and Frenkel pairs, nearly all in halides, and a like calculation of neutral oxygen vacancies was 0.8 eV off. All those tests but the oxygen vacancies' had VASP's energies for the supercells, and not our DFT code's. The cells weren't relaxed again in our DFT code, which would usually change the energies only slightly. A capture's relaxation and emission peak are more sensitive to that."}, "notes": ["The remaining notes are on the crystal's structure and ground state.", "The gap in r²SCAN is typically 20 to 30% too narrow, by our tests."], "caution": "Some of these results are doubtful; see the notes after them.", "values": {"host_band_gap_eV": 5.56, "stable_charges": [1, 0, -1], "transition_levels": [{"charges": "+1/0", "above_valence_band_eV": 3.28, "below_conduction_band_eV": 2.28}, {"charges": "0/-1", "above_valence_band_eV": 3.74, "below_conduction_band_eV": 1.82}], "formation_energy_with_fermi_level_at_valence_band_top_eV": {"+1": -0.75, "0": 2.53, "-1": 6.27}, "formation_energy_with_fermi_level_in_mid_gap_eV": 2.03, "growth_for_these_energies": {"chemical_potentials_from_elements_at_0_K_eV": {"C": -1.19, "N": -1.28}, "in_equilibrium_with": ["the phases into which the crystal would decompose, in its place", "solid BN from the Materials Project", "solid NH₃ from the Materials Project", "solid LiNH₂ from the Materials Project", "solid Li(NH₃)BH₄ from the Materials Project", "solid CH₄ from the Materials Project"]}, "unpaired_electrons": {"+1": 0, "0": 1, "-1": 0}, "capture_of_a_carrier": {"charge_before": -1, "captures": "hole", "zero_phonon_line_eV": 3.74, "relaxation_energy_eV": 1.49, "mean_phonon_energy_meV": 104, "huang_rhys_factor": 14.3, "classical_barrier_to_nonradiative_capture_eV": 0.85, "emission_peak_if_radiative_eV": 2.25, "emission_width_at_300_K_eV": 0.94}}, "structure": {"cell": {"a": 5.056, "b": 7.147, "c": 8.777, "alpha": 102.55, "beta": 101.36, "gamma": 109.6}, "sites": [["Na", "2i", 0.1476, 0.268, 0.4813], ["Li", "2i", 0.4907, 0.061, 0.8697], ["B", "2i", -0.0366, 0.8717, 0.2478], ["B", "2i", 0.3551, 0.6894, 0.6967], ["N", "2i", 0.1078, 0.7573, 0.1429], ["N", "2i", 0.4883, 0.2214, 0.1163], ["H", "2i", 0.0452, 0.9756, 0.7941], ["H", "2i", -0.0232, 0.6825, 0.0262], ["H", "2i", 0.0974, 0.5725, 0.6704], ["H", "2i", 0.1159, 0.9365, 0.3904], ["H", "2i", 0.1325, 0.6419, 0.1868], ["H", "2i", 0.2677, 0.1704, 0.0979], ["H", "2i", 0.2911, 0.2366, 0.7577], ["H", "2i", 0.3625, 0.8316, 0.6373], ["H", "2i", 0.4738, 0.5898, 0.6231], ["H", "2i", 0.5394, 0.341, 0.0678]], "relaxed_in": "r²SCAN", "starting_structure": "a calculated one from the Open Quantum Materials Database"}, "ground_state": {"method": "r²SCAN", "program": "our DFT code", "energy_above_hull_meV_per_atom": 34, "magnetic_order": "none"}, "notes_on_the_results": {"notes": ["Charges from +1 to −1 were calculated, in a supercell of 128 atoms whose images lie 10.0 Å apart. There, at one mean-value k-point, away from Γ, VASP relaxed ten defect structures with PBEsol, and then, with r²SCAN, the best at each charge that the defect held. A relaxation stops, often at its first step in the second functional, once it is predicted to gain under 4 meV more in the first or 8 meV in the second, and that gain is counted. One that runs out of steps may have up to 50 meV left. The size correction (after Kumagai and Oba) uses a static permittivity of 3.9 to 5.5 by axis. Of two sites it is on the one that is lowest at a charge of −1, by 0.24 eV in PBEsol. Its other charges were started only there, and on another site its levels may differ.", "Aligned by the mean electrostatic potential, HSE06's valence-band top lies 0.64 eV below r²SCAN's, and its conduction-band bottom 0.32 eV above r²SCAN's, whose gap is 4.59 eV with the supercell's settings. Unless it is said below, a deep level stays put while those edges move, so its depth changes by that edge's shift.", "The formation energies and levels are from single points in our DFT code with r²SCAN, at the same k-point, on the structures that VASP relaxed: the perfect cell's and the defect's at charges of +1, 0 and −1. The elements' energies are our DFT code's too, as the chemical potentials are. The structures, the spins, the orbitals that decide which states count and the relaxation that follows a capture are VASP's. So are r²SCAN's own gap and band edges above, and the energy by which the perfect crystal traps a carrier, which therefore compares only roughly with the energies here.", "At a charge of −1, it has 2 H at 1.11 Å, where N had 2 H at 1.02 Å, and lies 0.3 Å off the site. At a charge of 0, with one unpaired electron and 72% of the atoms' spin on one C, it has 2 H at 1.09 Å, where N had 2 H at 1.02 Å, and lies 0.3 Å off the site. At a charge of +1, it has 3 H at 1.10 Å, where N had 2 H at 1.02 Å, and lies 0.4 Å off the site, and 2 H atoms have moved 1.2 to 1.4 Å off their sites.", "By these energies the crystal can't form from H₂ and N₂ at 1000 K and 1 bar (−0.71 eV for H and −1.03 eV for N), so, of the growths that its competing phases allow, the one that needs the least of those gases is taken, whether or not it is the best. These energies put the crystal 34 meV per atom above its competing phases of other formulas, so it is taken as level with them, which narrows the chemical potentials' range or fixes them.", "At a charge of −1 the defect can capture a hole from the valence-band top, which frees 3.74 eV. The atoms then move, by 2.3 amu^½ Å in mass-weighted distance, and give 1.49 eV to phonons, so the emission peaks at 2.25 eV. Of that relaxation, 0.39 eV is the correction for the cell's size, mostly for the ions' polarisation beyond it. The motion and its forces are only those within the cell. By the forces that set off that motion, the phonons' mean energy is 104 meV, and so the Huang–Rhys factor is 14. That makes the band 0.93 eV wide at half its height in the cold, and 0.94 eV at 300 K. The two states' parabolas cross 0.85 eV up, which is the classical barrier to capture without light. Any error in HSE06's gap passes into these energies. Stiff modes rule the phonons' mean energy, so the Huang–Rhys factor is a lower bound. The hole is taken from its band's edge, though by this method it first traps itself in this crystal, by 1.13 eV, which would lower the zero-phonon line by as much. In our tests in GaN, this method's emission peaks were 0.15 to 0.9 eV too low.", "With the Fermi level less than 0.75 eV above the valence-band top its energy is below zero, so it would form until it had pushed the Fermi level back.", "Only the nearest neighbours are listed, so longer bonds may be left out. HSE06 often makes so wide a gap too narrow, by a few tenths of an eV or, in the widest, by over 2 eV, so levels may lie further from one edge or both than is given, and one just inside the true gap may be missed. The edges' error also passes into the formation energies of charged states, and of those with a shallow or localised carrier.", "The remaining notes are on the crystal's structure and ground state.", "Learned potentials relaxed some other structures of this formula and put them higher, and DFT didn't calculate them, so one may still be lower."]}, "run_times": {"this_property": ["Our DFT code, r²SCAN single point (32 atoms, 48 k-points): 3 s on 16 vCPUs (AMD EPYC).", "Our DFT code, HSE06 single point with band energies (32 atoms, 24 k-points, bands at 1 k-point): 50 s on 16 vCPUs (Intel Xeon).", "Our DFT code, r²SCAN single point with band energies (32 atoms, 72 k-points, bands at 4 k-points): 7 s on 16 vCPUs (Intel Xeon).", "Our DFT code, r²SCAN DFPT Γ-point phonons, permittivity and Born charges with their ground state (32 atoms, 48 k-points, further k-points of its own for the field's response): 49 s on 16 vCPUs (AMD EPYC).", "pydefect, finite-size charge corrections, 10 runs: 2 to 3 s each on 4 vCPUs, summing to 22 s.", "Our DFT code, r²SCAN single point, 4 runs (128 atoms, 1 k-point): from 97 s to 4.2 min (spin-polarised) on 4 vCPUs (Intel Xeon), summing to 10 min.", "Its runs, timed or not, include those on the perfect crystal, and any on an element, but not those behind its hull of competing phases."]}}